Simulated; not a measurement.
{"formula": "TaNb4Mo5", "space_group": "P4/mmm", "property": "relaxed structure and formation energy", "method": {"name": "r²SCAN", "program": "dft", "known_error": "On alloys and other crystals with few anions or none in our tests, it missed measured formation enthalpies by 0.05 eV per atom and volumes by 1.5% on average. Its competing phases and elements may have used any of our builds. Put on one zero, their energies agreed within 0.13 meV per atom in nine of ten, but about one magnetic run in fifty ended in another state."}, "notes": ["A learned potential took the relaxation's first steps, and DFT finished it. No distortion of lower symmetry was looked for, except any that an order of spins or orbitals brings, so the crystal may be unstable against one.", "The values with spin–orbit coupling rest on a further run, with no atom moved. All the others leave it out.", "The hull is built from a list of measured and predicted phases of these elements, in the same method. Most of those were relaxed by a learned potential and then loosely by DFT, which in a few left the potential's cell as it was.", "In our tests the cohesive energies of 22 transition metals missed by 0.4 eV per atom on average, and a compound carries its elements' errors in proportion.", "The states at the Fermi level are averaged over about 0.1 eV.", "A label such as Nb1 counts that element's sites, in the structure's order.", "The formation energy is relative to bcc Ta, bcc Nb and bcc Mo.", "Our list of phases has no other structure of this formula, so none was compared."], "values": {"formation_energy_eV_per_atom": -0.143, "energy_above_hull_meV_per_atom": 2, "cohesive_energy_eV_per_atom": 6.33, "band_gap_eV": 0.0, "states_at_fermi_level_per_eV_per_atom": 0.58, "unenhanced_sommerfeld_coefficient_mJ_per_K2_per_mol_of_atoms": 1.36, "density_g_per_cm3": 10.3, "volume_Å3_per_atom": 16.65, "magnetic_order": "none", "formation_energy_with_spin_orbit_eV_per_atom": -0.144, "band_gap_with_spin_orbit_eV": 0.0, "states_at_fermi_level_with_spin_orbit_per_eV_per_atom": 0.57, "dimensions_of_bonding": 3, "is_polar": false, "nearest_neighbours_Å": {"Nb–Mo": 2.78, "Ta–Mo": 2.79}, "neighbours": {"Ta": "8 Mo at 2.79 Å, 2 Nb at 3.21 Å and 4 Ta at 3.22 Å", "Nb1": "8 Mo (4 at 2.78 and 4 at 2.79 Å), 1 Ta at 3.21 Å and 5 Nb at 3.22 Å", "Nb2": "8 Mo at 2.79 Å and 6 Nb at 3.22 Å", "Mo1": "8 Nb at 2.79 Å and 6 Mo at 3.22 Å", "Mo2": "4 Nb at 2.78 Å, 4 Ta at 2.79 Å and 6 Mo at 3.22 Å", "Mo3": "8 Nb at 2.79 Å and 6 Mo at 3.22 Å"}, "lowest_mixture_of_other_formulas": [{"formula": "Nb5Mo4", "space_group": "P-3m1", "share_of_atoms": 0.45, "formation_energy_eV_per_atom": -0.125, "structure_is_by_analogy": true}, {"formula": "NbMo", "space_group": "Pm-3m", "share_of_atoms": 0.3, "formation_energy_eV_per_atom": -0.13, "structure_is_from": "OQMD"}, {"formula": "Ta2Mo3", "space_group": "I4/mmm", "share_of_atoms": 0.25, "formation_energy_eV_per_atom": -0.199, "structure_is_from": "Alexandria"}], "energy_above_that_mixture_meV_per_atom": 2}, "structure": {"cell": {"a": 3.217, "c": 16.087}, "sites": [["Ta", "1a", 0, 0, 0], ["Nb", "2g", 0, 0, 0.1998], ["Nb", "2g", 0, 0, 0.4], ["Mo", "1d", 0.5, 0.5, 0.5], ["Mo", "2h", 0.5, 0.5, 0.1001], ["Mo", "2h", 0.5, 0.5, 0.3]], "relaxed_in": "r²SCAN", "before_relaxation": {"source": "a calculated one from the Alexandria database", "space_group": "P4/mmm", "cell": {"a": 3.232, "c": 16.152}, "sites": [["Ta", "1a", 0, 0, 0], ["Nb", "2g", 0, 0, 0.1999], ["Nb", "2g", 0, 0, 0.4], ["Mo", "1d", 0.5, 0.5, 0.5], ["Mo", "2h", 0.5, 0.5, 0.1], ["Mo", "2h", 0.5, 0.5, 0.3001]]}}, "notes_on_the_results": {"notes": ["The relaxed crystal is itself among the listed phases, one from Alexandria.", "No lower state came from starting with parallel spins."]}, "run_times": {"relaxation_and_ground_state": ["The learned potential PET-MAD, first guess at the structure, which DFT may not use (10 atoms): 12 s on 4 vCPUs (AMD EPYC).", "r²SCAN single point, 5 runs (10 atoms): from 9 s (50 k-points, spin-polarised) to 16 s (256 k-points, spin-polarised, light settings) on 4 vCPUs (AMD EPYC), summing to 63 s.", "r²SCAN relaxation, 2 runs (10 atoms): 9 s (256 k-points, 5 steps) and 12 s (512 k-points, 4 steps) on 16 vCPUs (AMD EPYC).", "r²SCAN single point with band energies (10 atoms, 288 k-points, bands at 145 k-points): 9 s on 16 vCPUs (AMD EPYC).", "r²SCAN single point with density of states (10 atoms, 162 k-points, 1,296-point k-mesh for the density of states): 18 s on 4 vCPUs (AMD EPYC).", "r²SCAN+SOC single point with density of states (10 atoms, 162 k-points, 1,296-point k-mesh for the density of states): 23 s on 16 vCPUs (AMD EPYC).", "Together these used 20 vCPU-minutes."]}}